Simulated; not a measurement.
{"formula": "MnIr4", "space_group": "I4/m", "property": "surface energy and work function", "of": {"face": "(1 0 1)", "terminations": ["Mn, with Ir at 0.64 Å beneath it as cut", "Ir, with Ir at 0.65 Å, Ir at 1.31 Å and Ir at 1.95 Å beneath it as cut"]}, "method": {"name": "r²SCAN on a slab", "program": "dft", "known_error": "In our r²SCAN tests on four faces of Fe and Ni, work functions were 0.25 to 1.0 eV too low, and Fe's mean surface energy matched measurement; other magnets' are untested."}, "notes": ["Those differ slightly, which adds to the error of any difference between the runs, and can by itself fail a check.", "The slab was started in the crystal's magnetic order, and no other was tried at the face.", "The surface stress is rough: in our test on one face of a metal, it went from 0.8 to 1.9 N/m with the mesh and the thickness.", "The moments are sizes, for each element's outermost atoms, however deep those lie. Each is within a sphere whose radius is about 0.4 of its atom's shortest bond, so a change in that bond at the face changes the value by that alone.", "The cut breaks 32.4 Ir–Ir (2.69 to 2.71 Å) and 27.7 Mn–Ir (2.69 to 2.72 Å) bonds per nm², for the two new faces together.", "The slab's two sides differ, so its energy and stress are their means, and any pair of numbers is in the order of the terminations.", "The slab is bare and stoichiometric. A learned potential (PET-OMat) chose its cut and starting positions, from which r²SCAN relaxed it, with its middle held. A reconstruction may have been missed, and no other thickness was tried.", "The values leave out spin–orbit coupling.", "The remaining notes are on the crystal's structure and ground state.", "A non-collinear magnetic order, of which none was calculated, may be lower.", "r²SCAN can give a metal moments that are too large, or that the real one lacks, and can choose the wrong order."], "structure": {"cell": {"a": 6.044, "c": 3.837}, "sites": [["Mn", "2a", 0, 0, 0], ["Ir", "8h", 0.1986, 0.3976, 0]], "relaxed_in": "r²SCAN", "starting_structure": "a calculated one, made by putting other elements into a structure from the Materials Project or the Crystallography Open Database and relaxing it with the learned potential PET-OMat", "slab": {"atoms": 40, "thickness_A": 13.0, "surface_cell": {"a": 6.04, "b": 7.16, "gamma": 90.0}}}, "values": {"mean_surface_energy_J_per_m2": 2.8, "work_function_eV": [4.19, 5.16], "mean_tensile_surface_stress_averaged_over_directions_N_per_m": 1.7, "outer_atoms_move_out_from_slab_middle_A": [{"Mn": -0.06}, {"Ir": -0.27}], "moment_within_spheres_of_topmost_atoms_μB": [{"Mn": 4.09}, {"Mn": 3.48}], "their_moment_within_spheres_in_the_crystal_μB": [{"Mn": 3.54}, {"Mn": 3.54}]}, "ground_state": {"method": "r²SCAN", "program": "dft", "energy_above_hull_meV_per_atom": 17, "magnetic_order": "antiferromagnetic"}, "notes_on_the_results": {"notes": ["Another cut of this face gives 2.8 J/m²."]}, "run_times": {"this_property": ["The learned potential PET-OMat, first guess at the structure, which DFT may not use (10 atoms): 12 s on 4 vCPUs (Intel Xeon).", "The learned potential PET-OMat, screening and relaxations of candidate slabs, 3 runs (at most 96 atoms): from 48 s (1 face) to 81 s (15 faces) on 16 vCPUs, summing to 3.3 min.", "r²SCAN relaxation in a fixed cell (50 atoms, 24 k-points, spin-polarised, cell with vacuum, 5 steps): 91 s on 16 vCPUs (AMD EPYC).", "r²SCAN single point (50 atoms, 48 k-points, spin-polarised, cell with vacuum): 6.2 min on 32 vCPUs (Intel Xeon).", "r²SCAN single point, 2 runs (10 atoms, spin-polarised): 32 s (1,440 k-points) and 35 s (1,512 k-points) on 16 vCPUs (AMD EPYC).", "r²SCAN relaxation in a fixed cell, 4 runs (spin-polarised, cell with vacuum): from 82 s (30 atoms, 50 k-points, 5 steps) to 9.7 min (80 atoms, 18 k-points, 6 steps) on 16 vCPUs (AMD EPYC), summing to 20 min.", "r²SCAN single point, 7 runs (spin-polarised): from 38 s (10 atoms, 1,680 k-points) to 10 min (80 atoms, 36 k-points, cell with vacuum) on 16 vCPUs (AMD EPYC), summing to 23 min.", "Together these used 16 vCPU-hours.", "These runs were for 5 cuts of its faces together."]}}